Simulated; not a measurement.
{"material": "amorphous Si₀.₈Zr₀.₂O₁.₄₅N₀.₃₆ on 4H-SiC", "family": "amorphous insulators on GaN and silicon carbide", "design": {"channel": "4H-SiC", "host": "Si", "guest": "Zr", "share": 0.2, "nitrogen": 0.2}, "what": "band alignment of amorphous Si₀.₈Zr₀.₂O₁.₄₅N₀.₃₆ on 4H-SiC(0001)", "method": "The line-up is the mean of 10 stacks in r²SCAN, and the insulator's edges are the median of 6 vibrating cells in dielectric-dependent PBE0. All were quenched with the learned potential PET-MAD. The channel's edges are HSE06's, with spin–orbit coupling. The code is our DFT code, but for the channel's lattice and spin–orbit shift and the permittivity, which are VASP's. The interfaces are abrupt, with no interlayer. A stack has a gap if r²SCAN gives it over 0.3 eV at its one k-point. The others are averaged in, and the barriers are unsound if they are the majority. The optical permittivity is from r²SCAN in VASP.", "check_against_measurements": {"summary": "Barriers for holes were compared with 18 photoemission values from three groups, mostly of simple oxides on GaN. A change of insulator within one group's values was 0.63 eV off, against 1.03 eV for predicting no change, but among the metal oxides alone it was hardly better than predicting no change. Barriers for electrons failed the same check (1.6 eV off, no better than no change), and oxynitrides, the interface's own dipole and the other properties are unchecked.", "properties": {"barrier for holes": {"bar": "missed, with an error in a change of 0.63 eV, where 0.5 was allowed and predicting no change gives 1.03", "least_change_taken_as_resolved": "0.65 eV"}}, "failed": {"barrier for electrons": "an error in a change of 1.63 eV, against a bar of 0.50 and 1.60 for predicting no change"}}, "known_limit": "Against 12 measured cases on GaN and SiC, ten of this method's conduction edges were within about 0.8 eV, as often high as low. MgO's was about 3 eV too low, and that of an oxide of Al and Ti 1.5 eV too high. So a change in the barrier for electrons between insulators was no better than predicting none.", "caveats": ["By our own rule, a cell is partly crystallised if its cations' strongest Bragg peak is over half a perfect crystal's. Glassy ones have 0.15 to 0.4 of it, and some lie between.", "The hybrid's gaps of these glasses can miss those of real films by about 2 eV either way. Silica's is 9.9 eV against a measured 8.9 (Afanas'ev and Stesmans, 2000), and MgO's barriers on GaN are 2.3 eV for holes and 0.1 for electrons, against a measured 1.2 and 2.8 (Supardan and colleagues, 2019)."], "against_photoemission": "This very pair wasn't compared. In the check's SiO₂ on 4H-SiC, the insulator's conduction edge over the channel's valence edge is 0.13 eV above one group's measured value, and the barrier for holes is 0.88 eV above one group's measured value. Nitrogen moves the valence edge, and this design may miss by another amount.", "percent_of_stacks_with_a_gap": 100.0, "channel_gap_ev": 3.137, "values": {"electron_barrier_ev": 1.894, "hole_barrier_ev": 1.747, "insulator_gap_ev": 6.778, "density_g_cm3": 2.902, "optical_permittivity": 2.856}, "standard_errors_of_sampling": {"electron_barrier_ev": 0.235, "hole_barrier_ev": 0.245, "insulator_gap_ev": 0.238, "density_g_cm3": 0.07, "optical_permittivity": 0.043}, "partly_crystallised_but_counted_with_the_rest": {"stacks": "0 of 10", "cells_of_the_glass": "0 of 6"}, "definitions": "The barrier for holes is the channel's valence edge less the insulator's, and that for electrons is the insulator's conduction edge less the channel's. By our own rule, the glass's valence edge passes over one filled level for every 20 anions, which in oxides usually puts it 0.2 to 0.7 eV under the highest, and with nitrogen can put it further. Its conduction edge passes over up to as many empty levels that are spread over fewer than ten atoms.", "run_times": ["r²SCAN and HSE06 on the channel's crystal in our DFT code (8 atoms): 8 s on 16 vCPUs (Intel Xeon).", "melt, quench and vibrations of the glass with PET-MAD, 6 runs (113 atoms): 1,919 to 2,531 s each on 4 vCPUs (AMD EPYC).", "r²SCAN relaxation of the glass in our DFT code, 6 runs (113 atoms): 293 to 877 s each on 16 vCPUs (Intel Xeon).", "levels of the glass in our DFT code, once with HSE06 and twice with dielectric-dependent PBE0, 6 runs (113 atoms): 265 to 465 s each on 16 vCPUs (Intel Xeon).", "melt and quench of the insulator on the channel with PET-MAD, 10 runs (289 atoms): 827 to 1,871 s each on 16 vCPUs (AMD EPYC, Intel Xeon).", "r²SCAN relaxation of the stack in our DFT code, 10 runs (385 atoms): 157 to 227 s each on 16 vCPUs (AMD EPYC, Intel Xeon)."]}